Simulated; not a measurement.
{"material": "amorphous Si₈₂B₁₃Al₅ oxynitride with 56% N", "family": "silicate glasses and oxynitrides", "design": {"base": "Si", "second": "B", "second_percent": 13, "third": "Al", "third_percent": 5, "fourth": null, "fourth_percent": 0, "nitrogen": 56}, "nominal_atomic_percent": {"Al": 2.01, "B": 5.22, "N": 33.53, "O": 26.34, "Si": 32.9}, "method": "One cell of this glass, which learned potentials quenched from the melt and DFT then relaxed. One cell's values scatter about the glass's. Springs kept the hot anions from pairing. So fast a quench leaves more disorder than a real glass has, and the composition may really crystallise or unmix. VASP then calculated the cells in r²SCAN+rVV10 at one k-point, without spin. A cell counts as relaxed if no force is over 0.15 eV/Å. A learned potential proposes how the ions follow a strain or a field, and directions in which it slides are pinned. That can leave one cell's modulus a fifth too high. The moduli are Voigt's averages, an upper bound. Neighbours are counted within 1.32 times the cation's usual distance to its three nearest anions, and their means are over the cations. The mean bond length averages each kind of bond's median. The formation energy is from the elements' crystals and molecules, whose runs had their own cutoff and k-meshes, with no correction. The electrons' responses are plain r²SCAN's. The spectrum is of independent electrons on a finer mesh, with the empty bands raised by HSE06's shift. Tauc's line is fitted where α is 30,000 to 200,000 per cm, and no gap is given where it ends well below the cells' lowest transitions. The index is at 633 nm, from ε∞ in a finite field, with that spectrum's dispersion.", "check_against_measurements": {"summary": "Against measurements on dense films and bulk glasses of oxides and oxynitrides, this method's mean error, and its root-mean-square error in a change, were: density 1% low and 5% (45 cases); Young's modulus 18% low and 21% (29 cases); index 1% high and 3% (34 cases); dielectric constant κ 3% low and 37% (76 cases); Tauc gap 13% low and 23% (31 cases, and 1 with no value). Over amorphous materials of all sorts, they were 1% high and 2% for 50 bond lengths, and 1% high and 13% for 53 coordination numbers. No formation energy or thermal conductivity was compared.", "properties": {"density": {"bar": "met", "least_change_taken_as_resolved": "12%"}, "Young's modulus": {"bar": "missed, with an error in a change of 21% (23% among films), against a bar of 11% and 64% for predicting no change", "least_change_taken_as_resolved": "26%"}, "refractive index": {"bar": "missed, with an error in a change of 4.1% among films, against a bar of 3.5% and 19% for predicting no change", "least_change_taken_as_resolved": "7%"}, "dielectric constant κ": {"bar": "missed, with an error in a change of 37% (45% among films), against a bar of 15% and 90% for predicting no change", "least_change_taken_as_resolved": "57%"}, "Tauc gap": {"bar": "missed, with an error in a change of 23%, against a bar of 9% and 39% for predicting no change", "least_change_taken_as_resolved": "26%"}, "mean bond length": {"bar": "missed, with an error in a change of 2.7% among films, against a bar of 2% and 22% for predicting no change", "least_change_taken_as_resolved": "4%"}, "mean coordination number": {"bar": "missed, with an error in a change of 13% (15% among films), against a bar of 10% and 69% for predicting no change", "least_change_taken_as_resolved": "17%"}}}, "caution": "Some of these results are doubtful; see the notes after them.", "atoms_in_the_cell": {"Al": 2, "B": 5, "N": 33, "O": 27, "Si": 33}, "density_g_per_cm3": 2.658, "youngs_modulus_gpa": 145.015, "mean_coordination": 3.85, "mean_bond_length_angstrom": 1.678, "formation_energy_ev_per_atom": -1.775, "bulk_modulus_gpa": 102.783, "shear_modulus_gpa": 57.325, "failures": [], "structure_from_the_learned_potential": {"cubic_cell_side_angstrom": 10.656, "positions_angstrom": {"Al": [[3.403, 10.01, 6.071], [1.804, 6.058, 8.992]], "B": [[1.379, 4.316, 4.284], [7.153, 0.923, 5.248], [8.428, 7.25, 4.733], [1.76, 8.542, 4.612], [4.793, 6.048, 4.688]], "N": [[2.27, 0.681, 3.271], [4.138, 4.342, 1.434], [8.779, 9.255, 7.773], [6.925, 4.402, 2.034], [0.57, 1.218, 1.095], [4.478, 3.058, 9.444], [8.353, 5.795, 4.481], [6.269, 2.102, 5.118], [4.224, 9.834, 1.753], [8.775, 3.471, 3.883], [10.563, 7.621, 1.366], [1.946, 0.524, 6.165], [6.029, 0.105, 10.202], [0.063, 1.504, 3.902], [2.133, 0.055, 9.349], [5.486, 7.091, 1.411], [7.855, 7.87, 5.926], [2.024, 5.718, 7.177], [5.911, 1.556, 2.146], [0.305, 4.836, 5.098], [1.683, 7.852, 9.513], [6.561, 3.311, 7.668], [4.716, 5.464, 3.478], [2.671, 7.518, 1.536], [1.71, 3.599, 3.027], [4.592, 6.32, 5.946], [3.121, 9.044, 4.503], [4.274, 8.649, 9.988], [8.617, 1.808, 1.915], [7.027, 2.6, 10.444], [4.052, 3.678, 6.717], [8.937, 0.263, 10.234], [8.066, 1.286, 8.167]], "O": [[8.165, 6.47, 8.095], [8.738, 6.062, 10.512], [2.795, 4.886, 9.752], [4.143, 2.855, 3.777], [6.47, 5.086, 9.65], [9.054, 3.46, 6.454], [9.542, 9.96, 2.124], [4.703, 0.287, 4.194], [1.487, 7.258, 4.939], [10.61, 0.716, 7.978], [6.966, 8.246, 10.173], [2.653, 4.76, 4.723], [10.349, 6.954, 6.85], [8.292, 0.822, 4.549], [2.064, 2.338, 8.218], [4.571, 1.414, 7.287], [8.792, 4.011, 8.881], [9.631, 5.111, 2.038], [0.706, 9.441, 4.524], [2.643, 2.393, 0.413], [8.141, 7.49, 1.886], [6.776, 9.557, 1.79], [6.07, 9.085, 7.865], [3.241, 9.15, 7.546], [9.232, 8.057, 3.962], [0.699, 5.848, 10.602], [6.745, 10.511, 5.97]], "Si": [[7.293, 9.244, 6.783], [1.793, 1.123, 10.611], [9.286, 4.425, 5.161], [9.566, 0.591, 1.118], [7.41, 1.065, 9.797], [5.468, 2.668, 6.52], [3.402, 5.19, 6.302], [0.884, 6.223, 6.018], [8.029, 5.407, 9.268], [6.86, 8.053, 1.13], [8.228, 2.962, 7.741], [5.425, 5.418, 1.922], [5.275, 1.753, 3.743], [5.816, 9.173, 9.46], [1.537, 0.828, 7.778], [3.521, 10.178, 3.29], [1.165, 0.363, 4.608], [8.323, 4.837, 2.983], [9.246, 0.065, 8.52], [6.077, 3.533, 9.317], [1.247, 1.94, 2.693], [9.987, 6.101, 0.833], [7.117, 2.688, 1.491], [1.402, 7.443, 0.529], [9.097, 1.874, 3.591], [3.475, 4.178, 3.117], [3.649, 2.637, 8.002], [4.085, 8.167, 1.041], [9.457, 8.375, 2.392], [2.841, 9.034, 9.102], [5.687, 0.027, 1.304], [8.936, 7.596, 7.252], [3.488, 3.777, 10.643]]}}, "structure_relaxed_by_dft": {"cubic_cell_side_angstrom": 10.641, "positions_angstrom": {"Al": [[3.453, 10.037, 6.041], [1.795, 6.044, 8.977]], "B": [[1.369, 4.31, 4.266], [7.144, 0.922, 5.241], [8.413, 7.24, 4.727], [1.756, 8.53, 4.614], [4.817, 6.049, 4.696]], "N": [[2.266, 0.684, 3.252], [4.13, 4.35, 1.443], [8.768, 9.241, 7.752], [6.921, 4.402, 2.016], [0.569, 1.213, 1.088], [4.466, 3.041, 9.443], [8.344, 5.785, 4.477], [6.267, 2.105, 5.111], [4.217, 9.823, 1.746], [8.744, 3.459, 3.883], [10.547, 7.605, 1.367], [1.969, 0.546, 6.146], [6.023, 0.099, 10.191], [0.067, 1.515, 3.891], [2.147, 0.053, 9.326], [5.478, 7.09, 1.407], [7.822, 7.856, 5.914], [2.018, 5.713, 7.166], [5.903, 1.556, 2.147], [0.3, 4.826, 5.084], [1.682, 7.842, 9.484], [6.549, 3.302, 7.66], [4.736, 5.465, 3.481], [2.661, 7.51, 1.527], [1.713, 3.603, 3.014], [4.588, 6.316, 5.947], [3.111, 9.04, 4.497], [4.27, 8.628, 9.966], [8.609, 1.809, 1.906], [7.02, 2.593, 10.425], [4.042, 3.675, 6.712], [8.929, 0.259, 10.213], [8.067, 1.281, 8.149]], "O": [[8.136, 6.467, 8.091], [8.714, 6.052, 10.513], [2.781, 4.867, 9.734], [4.135, 2.854, 3.786], [6.443, 5.081, 9.646], [9.052, 3.444, 6.449], [9.538, 9.947, 2.119], [4.679, 0.29, 4.213], [1.463, 7.244, 4.923], [10.609, 0.686, 7.948], [6.972, 8.236, 10.171], [2.652, 4.762, 4.716], [10.314, 6.921, 6.837], [8.283, 0.81, 4.539], [2.049, 2.335, 8.22], [4.551, 1.404, 7.276], [8.774, 4.012, 8.873], [9.636, 5.085, 2.039], [0.702, 9.44, 4.522], [2.641, 2.393, 0.443], [8.133, 7.472, 1.908], [6.768, 9.548, 1.8], [6.064, 9.074, 7.86], [3.247, 9.156, 7.512], [9.229, 8.049, 3.971], [0.689, 5.844, 10.571], [6.722, 10.497, 5.963]], "Si": [[7.276, 9.229, 6.771], [1.802, 1.119, 10.597], [9.269, 4.41, 5.154], [9.553, 0.592, 1.111], [7.4, 1.058, 9.78], [5.456, 2.661, 6.51], [3.398, 5.19, 6.294], [0.878, 6.208, 6.008], [8.004, 5.406, 9.264], [6.859, 8.044, 1.144], [8.215, 2.955, 7.733], [5.421, 5.42, 1.921], [5.267, 1.755, 3.743], [5.812, 9.153, 9.454], [1.552, 0.813, 7.762], [3.51, 10.162, 3.278], [1.171, 0.377, 4.603], [8.312, 4.828, 2.975], [9.243, 0.06, 8.502], [6.062, 3.525, 9.306], [1.247, 1.941, 2.668], [9.972, 6.086, 0.836], [7.113, 2.686, 1.486], [1.394, 7.437, 0.515], [9.085, 1.865, 3.582], [3.478, 4.189, 3.131], [3.633, 2.64, 8.0], [4.075, 8.157, 1.032], [9.455, 8.366, 2.402], [2.846, 9.02, 9.069], [5.678, 0.031, 1.303], [8.91, 7.583, 7.239], [3.481, 3.772, 10.639]]}}, "notes_on_the_results": {"known_limit": "Over the 6 cells of amorphous Si₈₂B₁₃Al₅ oxynitride with 56% N, 3 of the 31 B atoms have only two neighbours. The learned potential's fast quench often leaves such atoms, so boron's coordination here, and the properties that depend on it, needn't be a real glass's."}, "run_times": ["melt and quench on the learned potential PET-MAD-S 1.6 (with VASP's single points, to correct its pressure), 6 runs (97 to 102 atoms): 5,010 to 5,530 s each on 4 vCPUs (AMD EPYC).", "r²SCAN+rVV10 relaxation in VASP, 6 runs (97 to 102 atoms): 261 to 1,954 s each on 16 vCPUs (AMD EPYC, Intel Xeon).", "r²SCAN response to a field in VASP, 4 runs (97 to 102 atoms): 513 to 1,349 s each on 16 vCPUs (AMD EPYC, Intel Xeon).", "r²SCAN+rVV10 force constants in VASP, 4 runs (97 to 102 atoms): 352 to 692 s each on 16 vCPUs (AMD EPYC, Intel Xeon).", "r²SCAN+rVV10 elastic constants in VASP, 6 runs (97 to 102 atoms): 485 to 932 s each on 16 vCPUs (AMD EPYC, Intel Xeon).", "HSE06 levels in VASP, 4 runs (97 to 102 atoms): 99 to 129 s each on 16 vCPUs (AMD EPYC, Intel Xeon).", "r²SCAN optical spectrum in VASP, 4 runs (97 to 102 atoms): 359 to 532 s each on 16 vCPUs (AMD EPYC, Intel Xeon)."]}